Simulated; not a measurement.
{"property": "capture of carriers at a defect's level", "host": "bixbyite In₂O₃", "formula": "In2O3", "space_group": "Ia-3", "defect": "C on a site of O next to Sn on a site of In", "symbol": "C_O–Sn_In", "level": "(+1/0)", "lies_on": "site 1 of In's 2 kinds (6 O at a mean 2.18 Å in the crystal)", "series": ["Capture at the levels of C_O–Sn_In in bixbyite In₂O₃", "Capture at the (+1/0) level of C_O in bixbyite In₂O₃, alone and with a neighbouring defect", "Capture at the (+1/0) level of Sn_In in bixbyite In₂O₃, alone and with a neighbouring defect"], "method": "Every value is calculated by DFT, and not measured, in our plane-wave PAW DFT code. Each is under its method's name: the screened hybrid HSE06; DD-r²SCAN, which is r²SCAN with a share of 1/ε∞ = 0.232 of unscreened exact exchange; the middle-range hybrid HISS; or plain r²SCAN, whose gap is too narrow. The cell has 160 sites, on r²SCAN's lattice, with one mean-value k-point and smooth cutoffs centred on 510 eV (HSE06 and HISS) and 540 eV (DD-r²SCAN and r²SCAN). Each charge's start came from a search of many sites, shapes and spins in r²SCAN and HSE06, on an earlier build. HSE06 relaxed those starts. To find two states that a downhill path joins, one charge's structure is then given the other charge and relaxed. Each method relaxed both states at those spins, and followed each along the line through the minima, with closed shells kept unpolarised. Lower electronic states were searched for at both minima's structures, and not at the other points. The points take a looser SCF tolerance than the default, which moved a test's energy by under 0.2 meV. Where the carrier leaves its orbital on the defect, the difference of the two curves is extended as a straight line. Levels have Kumagai and Oba's correction (Phys. Rev. B 89, 195205), and count from that method's own band edges. The ions beyond the cell are added, as a second vibration that a point charge displaces, to the relaxation energies, Huang–Rhys factors, light, barriers and cross-sections. Cross-sections follow Alkauskas, Yan and Van de Walle (Phys. Rev. B 90, 075202), on each method's anharmonic curves. All take HSE06's electron–phonon coupling with the bands within 26 meV of the edge, uncorrected for the cell's charge, and a point charge's Sommerfeld factor at HSE06's harmonic mean mass. That analysis is by our own code. There is no spin–orbit coupling, dispersion term, vibrational entropy or narrowing of the gap by vibrations.", "lab_check": {"result": "This kind missed most of the marks that were set before it was compared with measurements. Only its levels passed. The figures are HSE06's, mostly for Si, Ge and GaN, and no gate oxide or silicon nitride was checked.", "levels": "Passed in HSE06 and DD-r²SCAN, and missed in the other two. 55 of 57 were found, and missed by 0.13 eV on average (10% of the gap), and by up to 0.67. DD-r²SCAN's missed by 0.13, HISS's by 0.18 and r²SCAN's by 0.28. Differences within a host missed by 0.14 eV, which is 90% of their mean size, though those over 0.2 eV had the right sign in 93% of pairs. The only three in oxides (Ga₂O₃ and ZnO) were all about 0.4 eV too shallow (34 to 71% of their depth). HSE06's gaps of GaN and AlN are 8% too narrow, and the other hybrids' 5 to 16% too wide. Oxides' gaps may be further off.", "relaxation_energies": "Missed. 20 were too large by 0.17 eV on average (53% of the measured mean), as an offset and not a factor, and the other hybrids' were larger still. In GaN about 0.07 eV of that comes from how the measured ones are defined. Changes within a host were good to 28%, and those over 0.1 eV had the right sign in 96% of pairs. Ten phonon energies were 37% too low, largely as they leave out the ions beyond the cell.", "light": "Missed. All 16 energies were too low, by 0.45 eV on average (17%; DD-r²SCAN's missed by 12% and HISS's by 11%) and by up to 1.3 in ZnO, though changes over 0.2 eV within a host all had the right sign. Ten widths in GaN were within 11% on average, but their order was unreliable.", "cross_sections": "Missed badly. 30 of 44 got a value. The 16 that release under three times their relaxation energy were off by a median factor of 10, and by up to 10⁵. The other 14 were off by a median factor of about 6,000, and by up to 10¹⁰ or more, nearly all too low, as were all 7 at attractive centres.", "barriers": "Missed. The cross-sections' own had a value for only 11, which missed by 0.02 eV on average, or as much as their size. Of the 16 classical barriers on the curves, 8 were under 0.1 eV, and the rest were 0.12 to 2.3 eV. So a high barrier or a small cross-section here doesn't show that the real capture is slow."}, "known_error": "A random sample, of 69 levels of 25 defects, was repeated in HSE06 in a cell about twice as large, at one k-point. In gaps over 2 eV the levels moved by 0.3% of the gap on average, the relaxation energies by 1.5% of their mean and the barriers by 5% of theirs. In narrower gaps those were 1.3%, 7% and 27%, the last mostly in a few cases. Cross-sections typically moved under twofold, but at worst by over 10⁵ (in Ge). By the later, fuller set of those repeats, about one in nine distances between the minima, and one in seven Huang–Rhys factors, moved by 10% or more. Searching 26 crossings in all coordinates changed their barriers by about 20% of their mean, and lowered 5 by over 0.1 eV. In a small cell, VASP's HSE06 repeated 172 sums of the two relaxation energies to 0.3% of their mean in the wider gaps, and to 0.5% in the narrower. In one more it ended in another electronic state, and was 55% higher. A barrier that rests on an extended curve is rough. Searching 61 defects again, with three times the random moves, found a lower state at 7 of their 183 stable charges (4%).", "definitions": "Q is the mass-weighted distance along the straight line from the higher charge's minimum (x = 0) to the lower's (x = 1). A charge's relaxation energy is its energy at the other's structure above its own minimum. Its phonon energy is from the cell's curvature along Q about that minimum, and its Huang–Rhys factor counts the phonons in its relaxation. A barrier on the curves is the least classical energy at which the two states meet, with the carrier at its band's edge. Tunnelling or a crossing off the line can make a real activation energy far lower, and a repulsive centre's field adds to it. Marcus's is (released − λ)²/4λ, for the mean relaxation energy λ, where the two are within twofold. A capture is inverted if it releases more than the final charge's relaxation energy. Light's energies are vertical ones, between the level and that band's edge. They're given where they lie in the gap and both charges keep the carrier on the defect, and don't show that it glows. A width is at half height, for a Gaussian. It takes one vibration along the line for all those in the cell, and so is narrower than they would give wherever soft and stiff ones both take part. A cross-section is for direct capture by many phonons alone, into one final structure, and is the coefficient over √(3kT/m), with the density-of-states mass. It leaves out capture through excited or hydrogen-like states, other vibrations, Auger capture and light, so a real one can be far larger. The carrier is taken to be in its band, though many oxides trap holes by themselves. A host's atom between the sites, with an empty site beside it, has sometimes just swung aside by about 1 Å, with its bonds whole. A small v is a vacancy.", "notes_with_values_in_HSE06_unless_they_name_another_method": ["In this host HSE06 traps a hole with no defect, about 0.12 eV from its band's edge. So a defect binds one only by as much as its level is deeper than that.", "Some of these results are doubtful; see the notes after them."], "band_gap_eV": {"HSE06": 2.6, "DD-r²SCAN": 3.52, "HISS": 3.55, "r²SCAN": 1.67}, "level_above_valence_band_eV": {"HSE06": 2.3, "DD-r²SCAN": 2.54, "HISS": 2.72, "r²SCAN": 1.38}, "distance_between_the_minima_u½Å": {"HSE06": 6.59, "DD-r²SCAN": 6.45, "HISS": 6.69, "r²SCAN": 6.27}, "longest_move_of_an_atom_Å": {"HSE06": 0.86, "DD-r²SCAN": 0.86, "HISS": 0.89, "r²SCAN": 0.82}, "part_of_each_relaxation_energy_from_ions_beyond_the_cell_eV": 0.22, "states": [{"charge": 1, "net_spin_μB": 0, "structure_in_HSE06": "One C lies 0.84 Å from a 4-fold site of O, with 1 O at 1.52 Å, 2 In at 2.11 to 2.26 Å and 1 Sn at 2.20 Å. One Sn lies on a 6-fold site of In, with 5 O at 2.11 to 2.16 Å and 1 C at 2.20 Å. Those two atoms are 2.20 Å apart. Of the host's other atoms, these have drawn apart: In–O from 2.23 to 3.12 Å.", "relaxation_energy_eV": {"HSE06": 1.58, "DD-r²SCAN": 1.49, "HISS": 1.66, "r²SCAN": 1.17}, "phonon_energy_meV": {"HSE06": 52, "DD-r²SCAN": 50, "HISS": 53, "r²SCAN": 45}, "Huang_Rhys_factor": {"HSE06": 29.0, "DD-r²SCAN": 29.0, "HISS": 30.0, "r²SCAN": 24.0}}, {"charge": 0, "net_spin_μB": 1, "structure_in_HSE06": "One C lies on a 4-fold site of O, with 1 Sn at 2.12 Å and 3 In at 2.15 to 2.40 Å. One Sn lies on a 6-fold site of In, with 5 O at 2.08 to 2.16 Å and 1 C at 2.12 Å. Those two atoms are 2.12 Å apart.", "relaxation_is_a_rough_one_from_an_extended_curve_in": "HSE06, DD-r²SCAN, HISS and r²SCAN", "relaxation_energy_eV": {"HSE06": 3.21, "DD-r²SCAN": 3.68, "HISS": 3.95, "r²SCAN": 2.8}, "phonon_energy_meV": {"HSE06": 37, "DD-r²SCAN": 38, "HISS": 39, "r²SCAN": 37}, "Huang_Rhys_factor": {"HSE06": 83.0, "DD-r²SCAN": 93.0, "HISS": 99.0, "r²SCAN": 73.0}}], "electron_capture": {"reaction": "C_O–Sn_In(+1) + e⁻ → C_O–Sn_In(0)", "centre": "attractive", "energy_released_eV": {"HSE06": 0.3, "DD-r²SCAN": 0.98, "HISS": 0.82, "r²SCAN": 0.29}, "absorbed_light_that_frees_the_carrier_eV": {"HSE06": 1.88, "DD-r²SCAN": 2.46, "HISS": 2.48, "r²SCAN": 1.47}, "doubts_on_the_cross_section": "An attractive centre often captures much faster through its hydrogen-like states.", "direct_multiphonon_cross_section_at_300_K_cm²": {"HSE06": "under 1e-24", "DD-r²SCAN": "under 1e-24", "HISS": "under 1e-24", "r²SCAN": "under 1e-24"}, "in_HSE06": {"coupling_eV_per_u½Å": 0.0085, "coupling_taken_at": "C_O–Sn_In(0)", "Sommerfeld_factor_at_300_K": 7.3}}, "hole_capture": {"reaction": "C_O–Sn_In(0) + h⁺ → C_O–Sn_In(+1)", "centre": "neutral", "energy_released_eV": {"HSE06": 2.3, "DD-r²SCAN": 2.54, "HISS": 2.72, "r²SCAN": 1.38}, "barrier_on_the_curves_eV": {"DD-r²SCAN": "not found, as the level stops moving", "HISS": "not found, as the level stops moving", "r²SCAN": 0.04}, "emitted_light_eV": {"HSE06": 0.72, "DD-r²SCAN": 1.05, "HISS": 1.07, "r²SCAN": 0.2}, "its_width_at_0_K_eV": {"HSE06": 0.33, "DD-r²SCAN": 0.34, "HISS": 0.35}, "doubts_on_the_cross_section": "In HSE06 the curves cross close to the minimum at which the coupling was taken, where a coupling that is linear in the move vanishes, so the cross-section may be off tenfold or more, mostly by being too small.", "direct_multiphonon_cross_section_at_300_K_cm²": {"HSE06": 6.2e-20}, "in_HSE06": {"coupling_eV_per_u½Å": 0.0082, "coupling_taken_at": "C_O–Sn_In(0)", "Sommerfeld_factor_at_300_K": 1.0, "coefficient_at_300_K_cm³_per_s": 3.3e-13, "cross_section_cm²": {"150 K": 3.6e-20, "450 K": 1.4e-19}, "its_activation_energy_near_300_K_eV": 0.04}}, "agreement_between_methods": {"the_level_lies": {"in the gap's upper half": "HSE06, DD-r²SCAN, HISS and r²SCAN"}, "the_lower_barrier_on_the_curves_is": {"the hole's": "HSE06 and r²SCAN"}, "the_electron's_capture_is": {"not inverted": "HSE06, DD-r²SCAN, HISS and r²SCAN"}, "the_hole's_capture_is": {"inverted": "HSE06, DD-r²SCAN, HISS and r²SCAN"}, "range_of_λ_among_the_hybrids_as_percent_of_its_mean": 16}, "atoms_in_HSE06": {"orbital_that_takes_the_carrier": "By Löwdin's projections at x = 0.5 and one k-point, which can make like atoms differ, it has 50% on C1 (mostly p), 16% on O1 (mostly p) and 7% on In3 (mostly p), and 2% on the half of the atoms that is furthest from the defect.", "bonds_and_near_distances_that_change_most_Å_from_+1_to_0": ["O1–C1 1.524 → 2.914", "In5–O1 3.119 → 2.182", "In3–C1 3.161 → 2.403", "In1–O1 2.438 → 2.210", "In1–O7 2.156 → 2.295", "In4–O6 2.272 → 2.155"], "columns": "atom | place at x = 0, in Å from the defect's middle | move to x = 1, in Å | moments at x = 0 and 1, in μB | Bader charges likewise", "nearest_atoms": ["C1 | -0.53 0.26 -0.93 | -0.18 0.44 0.51 | 0.00 0.57 | -0.72 -1.26", "Sn1 | 0.53 -0.26 0.93 | 0.02 0.08 0.12 | 0.00 0.04 | 2.29 2.34", "O1 | -0.32 -0.72 -2.07 | -0.46 -0.46 -0.56 | 0.00 0.04 | -1.19 -1.31", "In1 | -2.56 -0.10 -1.35 | 0.20 -0.08 -0.10 | 0.00 0.03 | 1.75 1.82", "O2 | 1.81 -1.05 2.41 | 0.02 0.00 0.03 | 0.00 0.00 | -1.32 -1.32", "O3 | 2.04 1.06 0.18 | 0.04 0.01 0.03 | 0.00 0.00 | -1.32 -1.33", "O4 | 1.65 -1.68 -0.23 | -0.14 0.07 0.00 | 0.00 0.01 | -1.32 -1.33", "O5 | -0.85 -1.52 2.00 | 0.02 0.01 0.03 | 0.00 0.00 | -1.32 -1.32", "O6 | -0.41 1.19 2.22 | 0.04 0.03 0.18 | 0.00 0.05 | -1.31 -1.31", "In2 | 0.50 2.26 -1.19 | 0.01 0.10 0.06 | 0.00 0.03 | 1.79 1.81", "In3 | -2.09 2.08 1.13 | 0.05 -0.03 -0.07 | 0.00 0.10 | 1.93 1.89", "O7 | -3.66 1.33 -0.17 | 0.02 -0.06 -0.06 | 0.00 0.03 | -1.31 -1.31", "O8 | -0.92 3.47 0.10 | -0.02 0.15 0.05 | 0.00 0.04 | -1.31 -1.31", "In4 | 0.54 2.36 3.92 | 0.01 0.01 0.05 | 0.00 0.00 | 1.97 1.97", "In5 | -2.05 -2.40 -4.05 | 0.06 0.03 0.04 | 0.00 0.00 | 1.94 1.97"]}, "curves_in_HSE06": {"columns": "x | Q in u½Å | the cell's energy in eV above its own minimum, of C_O–Sn_In(+1) | of C_O–Sn_In(0). Brackets mark a point that the curve leaves out, as one charge's electrons are changing their state there or before it, and a dash one that wasn't obtained.", "points": ["-0.31 | -2.06 | 2.680 | (3.414)", "-0.25 | -1.67 | 1.461 | (2.250)", "-0.18 | -1.21 | 0.622 | (1.411)", "-0.15 | -0.96 | 0.347 | (1.136)", "0.00 | 0.00 | 0.000 | (0.792)", "0.12 | 0.82 | 0.123 | (0.919)", "0.25 | 1.65 | 0.359 | (1.157)", "0.38 | 2.47 | 0.597 | (1.395)", "0.50 | 3.30 | 0.793 | 1.168", "0.62 | 4.12 | 0.941 | 0.716", "0.75 | 4.94 | 1.059 | 0.348", "0.88 | 5.77 | 1.180 | 0.096", "1.00 | 6.59 | 1.358 | 0.000", "1.16 | 7.61 | 1.778 | 0.191", "1.27 | 8.35 | 2.330 | 0.645", "1.38 | 9.06 | (3.192) | 1.454", "1.47 | 9.72 | (4.426) | 2.666"]}, "host_crystal": {"primitive_cell_Å": ["5.0785 5.0785 5.0785", "5.0785 -5.0785 -5.0785", "-5.0785 5.0785 -5.0785"], "supercell_matrix": [[-1, 1, 0], [-1, -1, -2], [-1, -2, -1]], "nearest_image_Å": 14.4, "means_over_directions_in_r²SCAN": {"optical_permittivity": 4.31, "static_permittivity": 10.5, "mean_longitudinal_optical_phonon_meV": 70}, "masses_of_one_band_and_valley_in_HSE06": {"electron": {"density_of_states": 0.22, "harmonic_mean": 0.22}, "hole": {"density_of_states": 5.0, "harmonic_mean": 4.4}}}, "notes_on_the_results": {"notes_with_values_in_HSE06_unless_they_name_another_method": ["C_O–Sn_In(+1) is never the lowest charge (a negative U), by at least 0.01 eV: +2 and 0 are equal at 2.33 eV from the valence band's edge, though their lowest states and its own aren't all on one kind of site.", "At the other charge's structure C_O–Sn_In(+1) has a lower electronic state than the one whose values are given: by 0.35 eV in HSE06 (net spin 2 μB), 0.50 eV in DD-r²SCAN (net spin 2 μB), 0.41 eV in HISS (net spin 2 μB) and 0.36 eV in r²SCAN (net spin 2 μB).", "When the lowest C_O–Sn_In(+1) was given an electron, a carrier stayed spread over the cell as it relaxed.", "In HSE06, DD-r²SCAN, HISS and r²SCAN an atom moves by over 0.6 Å, so one straight vibration describes the change only roughly.", "In DD-r²SCAN and HISS the level stops moving along the line before it reaches the valence band. An excited state, which an extended curve may follow, or other motions could still take it there, so this doesn't show that holes are captured slowly."]}, "run_times": ["HSE06 relaxation and search for lower electronic states in our DFT code, 4 runs (160 atoms): 26 to 40 s each on one H100.", "HSE06 in our DFT code: both charges' relaxations, the points of both curves, and the searches for lower electronic states (160 atoms): 368 s on one H100.", "HSE06 relaxation of the perfect supercell, and band edges in the primitive cell, in our DFT code (160 atoms): 18 s on one H200.", "HSE06 electron–phonon couplings with the band edges in our DFT code (160 atoms): 182 s on one H100.", "DD-r²SCAN in our DFT code: both charges' relaxations, the points of both curves, and the searches for lower electronic states (160 atoms): 482 s on one H100.", "DD-r²SCAN relaxation of the perfect supercell, and band edges in the primitive cell, in our DFT code (160 atoms): 17 s on one H100.", "HISS in our DFT code: both charges' relaxations, the points of both curves, and the searches for lower electronic states (160 atoms): 448 s on one H100.", "HISS relaxation of the perfect supercell, and band edges in the primitive cell, in our DFT code (160 atoms): 38 s on one H200.", "r²SCAN in our DFT code: both charges' relaxations, the points of both curves, and the searches for lower electronic states (160 atoms): 1,472 s on 32 vCPUs (AMD EPYC 9755).", "r²SCAN relaxation of the perfect supercell, and band edges in the primitive cell, in our DFT code (160 atoms): 28 s on 32 vCPUs (AMD EPYC)."]}